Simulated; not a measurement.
{"formula": "Y6SbS4", "space_group": "Cmcm", "property": "Bader charges", "method": {"name": "r²SCAN, with Bader's analysis of the density", "program": "our DFT code", "known_error": "In our tests on over 100 crystals, our DFT code's and VASP's mean charges of an element differed by 0.01 e in the median, and by about 0.3 e at most, in perchlorates, where our DFT code's match a calculation with all the electrons."}, "notes": ["Sites are numbered by element in the order of the structure's list, and are given only where an element's atoms differ by 0.05 e or more.", "A Bader charge is not an oxidation state: in a salt it's usually smaller, and in an alloy it also counts how the atoms share the space.", "Our own script averages the atoms' charges, and gives any maximum of the density on a bond between two like atoms of a non-metal or metalloid to those atoms.", "Electrons between the atoms, as in an electride, count as an atom's unless the density has a maximum there.", "The values leave out spin–orbit coupling."], "values": {"mean_charges_e": {"Y": 1.55, "Sb": -2.2, "S": -1.74}, "charges_of_unlike_sites_e": {"Y1": 1.77, "Y2": 1.39, "Y3": 1.67, "Y4": 1.41, "S1": -1.78, "S2": -1.69}, "mean_basin_volumes_Å3": {"Y": 17.3, "Sb": 42.5, "S": 27.1}, "electrons_outside_the_atoms_per_formula_unit": 0.17}, "structure": {"cell": {"a": 3.996, "b": 12.855, "c": 19.992}, "sites": [["Y", "4a", 0, 0, 0], ["Y", "4c", 0, 0.1557, 0.25], ["Y", "8f", 0, 0.2703, 0.5903], ["Y", "8f", 0, 0.4561, 0.1595], ["Sb", "4c", 0, 0.8338, 0.25], ["S", "8f", 0, 0.0909, 0.1221], ["S", "8f", 0, 0.3601, 0.0374]], "relaxed_in": "r²SCAN", "starting_structure": "a calculated one from the Alexandria database"}, "ground_state": {"method": "r²SCAN", "program": "our DFT code", "energy_above_hull_meV_per_atom": 8, "magnetic_order": "none"}, "notes_on_the_results": {"notes": ["The density has maxima away from the nuclei, whose 0.17 electrons per formula unit belong to no atom."]}, "run_times": {"this_property": ["Our DFT code, r²SCAN single point with Bader charges (22 atoms, 216 k-points): 30 s on 16 vCPUs (AMD EPYC)."]}}